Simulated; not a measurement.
{"material": "amorphous SiO₂/largely crystalline HfO₂ with an oxide layer of 75% Sr and 25% Mg", "family": "dipole layers between amorphous silica and largely crystalline hafnia", "design": {"dopant": "Mg", "codopant": "Sr", "share": 75}, "added_cations_1e14_per_cm2": {"Mg": 1.81, "Sr": 5.44}, "method": "Learned potentials made this structure. NEP89 quenched the two films, and PET-MAD relaxed them, and then, with every mass set to 25 u, melted the middle of the stack at 5000 K, held it at 3200 K for 4.5 ps, cooled it to 1400 K in 9 ps and then to 100 K, and relaxed it. r²SCAN at 500 eV (PAW, Γ point, dipole correction) then relaxed it for up to 12 steps, towards 0.12 eV/Å. Atoms tagged 0 stayed where the potentials put them, and those tagged 2 moved as one body. The undoped stacks' and crystalline oxides' values were calculated beforehand in the DFT code, with the same PAW files. A threshold shift is the vacuum step of a blank, which is the same stack with a layer of HfO₂, less this stack's.", "check_against_measurements": "This method missed its check: for six elements, differences between mean shifts were 0.32 V off, where 0.25 was allowed and predicting no change gives 0.44. That supports a large change's direction, and not its size. The other quantities are unchecked. Measured with Sr alone, in other stacks: the most negative of five caps of unknown dose (Kirsch et al., Applied Physics Letters, 2008), whose shifts were 0.25 to 0.6 V in size (Sivasubramani et al., VLSI Symposium 2007).", "limits": "There is no silicon channel, gate metal or fixed charge, and the layer was put at the interface by hand. The potentials have no explicit long-range electrostatics. PET-MAD's energies favour large dipoles more than r²SCAN's do, so it probably exaggerates differences between layers. The slab's free faces can set its gap. The melt's height is fixed by an assumed volume for each oxide, which the added thickness mostly repeats.", "note": "This is one small glass. Its step scatters from glass to glass by 0.6 to 1.2 V, depending on the layer, so only the mean of many is a prediction. A state's shares are as the DFT code divides it among the atoms, and another division would give other shares.", "zero_of_the_shifts": "The blank only adds HfO₂ to HfO₂, which should shift nothing, yet its vacuum step lies 0.26 ± 0.05 V from that of the stack with no layer, for an unknown cause. So the zero of these shifts is unsure by about that much, and those from the blank were mostly more negative than the measured ones.", "threshold_shift_of_all_cells_V": {"mean": -1.016, "standard_error": 0.078, "cells": 127, "mean_from_the_stack_with_no_layer": -0.744}, "r2SCAN": {"vacuum_step_hafnia_less_silica_eV": 0.043, "slab_gap_eV": 4.08, "highest_filled_state_shares": {"O": 0.94, "Si": 0.0, "Hf": 0.04, "Sr": 0.02, "Mg": 0.0}, "lowest_empty_state_shares": {"O": 0.67, "Si": 0.22, "Hf": 0.02, "Sr": 0.07, "Mg": 0.02}, "threshold_shift_V": -1.669, "largest_force_left_eV_per_angstrom": 0.106, "dopants": {"Mg": {"effective_coordination_number": 3.72, "oxygen_bond_angstrom": 1.995, "share_of_its_oxygens_on_Si": 0.88, "share_of_its_oxygens_on_Hf": 0.25}, "Sr": {"effective_coordination_number": 5.43, "oxygen_bond_angstrom": 2.523, "share_of_its_oxygens_on_Si": 0.58, "share_of_its_oxygens_on_Hf": 0.46}}, "Si_O_Si_bridges": 42, "oxygens_on_one_Si": 12, "O_O_bonds": 0}, "structure_from_the_learned_potentials": {"cell_angstrom": [10.5, 10.5, 29.0], "elements": "O O O Si O Si Si Si O O O O O O Si O Si Si O O O O O O Si O Si O O Si Si Si O Si O O O Si Si O O O O O O O O Si O O O Si O Si O O O O O O Si O Si O Si O Si O Si O Si O O O O O O O Hf O O O O O O Hf Hf Hf O Hf O Hf O O Hf O O O O O O O O O O Hf O O Hf O O O O Hf O Hf Hf O O O O Hf O Hf O O Hf O O O Hf Hf O O Hf Hf Hf Hf O Hf Hf O O Hf Sr O O O O Sr Sr Sr Sr Mg O Sr Mg O O O", "tags": "1010001111111110011110001100010101011111001110111010111000000010011100001121121121221222111112221212112112221122111122222121122111112122222122211111111111111111", "positions_angstrom": [[5.63, 7.594, 11.743], [4.009, 0.845, 5.831], [3.129, 9.188, 11.786], [4.506, 9.771, 5.946], [3.148, 3.468, 6.298], [2.521, 4.906, 6.895], [3.388, 4.901, 9.866], [8.376, 3.058, 9.109], [7.187, 3.232, 12.624], [1.956, 4.92, 10.691], [2.343, 2.98, 15.265], [9.28, 7.758, 16.312], [0.945, 4.548, 13.159], [9.943, 4.664, 16.183], [8.317, 2.394, 11.895], [4.399, 2.02, 8.191], [7.486, 9.611, 6.138], [5.161, 2.489, 9.539], [9.714, 10.17, 14.236], [1.674, 0.678, 13.608], [9.963, 6.058, 11.452], [7.993, 0.663, 5.996], [10.472, 0.589, 6.381], [8.596, 8.468, 5.723], [6.354, 0.257, 11.092], [7.427, 6.278, 10.473], [9.773, 7.464, 6.279], [3.448, 8.718, 5.235], [9.188, 4.302, 8.408], [0.754, 9.844, 13.69], [3.411, 1.947, 6.894], [8.719, 7.075, 11.133], [0.634, 7.739, 5.39], [1.804, 8.384, 11.549], [2.069, 1.305, 7.552], [1.813, 6.914, 12.337], [7.653, 1.195, 14.764], [6.582, 8.318, 12.825], [0.982, 5.584, 11.917], [6.687, 3.046, 9.191], [2.666, 6.396, 6.187], [0.243, 10.16, 8.776], [9.196, 8.279, 10.152], [3.977, 3.414, 10.214], [1.57, 8.948, 14.782], [9.349, 5.873, 6.206], [6.114, 9.738, 9.89], [9.224, 1.239, 14.388], [1.31, 8.074, 10.0], [8.902, 1.745, 8.274], [7.785, 0.97, 11.229], [9.834, 4.478, 6.92], [4.582, 5.776, 10.478], [3.911, 2.619, 15.476], [8.979, 3.119, 10.606], [1.863, 9.152, 7.075], [10.144, 7.732, 7.856], [6.03, 9.548, 5.365], [9.42, 3.087, 6.115], [0.948, 4.583, 7.069], [9.185, 1.55, 6.674], [3.348, 5.159, 8.252], [5.852, 6.761, 10.373], [7.209, 9.273, 7.7], [2.166, 7.961, 5.961], [4.136, 1.098, 16.183], [10.482, 8.584, 9.2], [8.11, 7.815, 12.481], [1.078, 0.036, 7.436], [4.611, 9.432, 7.544], [5.838, 8.989, 8.498], [5.655, 7.423, 8.887], [4.467, 2.247, 13.946], [3.433, 6.144, 17.969], [1.626, 4.33, 23.713], [4.806, 3.828, 16.116], [8.249, 7.86, 19.754], [4.065, 0.821, 23.763], [9.732, 0.887, 18.624], [8.311, 4.295, 19.849], [1.662, 2.583, 21.756], [6.237, 8.138, 14.37], [1.625, 0.83, 23.709], [6.878, 7.824, 23.714], [0.526, 0.818, 20.161], [5.503, 4.324, 22.24], [0.255, 4.326, 22.237], [8.171, 6.073, 23.337], [3.334, 2.605, 18.086], [7.181, 2.607, 19.649], [5.874, 9.507, 17.981], [1.942, 6.108, 19.572], [5.975, 6.147, 17.97], [4.068, 4.323, 23.764], [5.503, 0.822, 22.24], [9.316, 0.826, 23.765], [0.636, 2.438, 18.122], [1.664, 9.574, 21.755], [8.56, 9.77, 18.086], [9.319, 4.325, 23.763], [0.567, 9.724, 18.085], [0.524, 7.886, 20.071], [9.634, 2.577, 21.947], [0.55, 4.364, 19.952], [8.653, 5.994, 18.159], [8.169, 9.572, 23.339], [9.639, 9.578, 21.95], [4.386, 2.572, 21.95], [7.136, 9.608, 19.628], [3.083, 4.386, 19.762], [6.913, 6.075, 21.754], [9.637, 6.075, 21.944], [3.075, 7.823, 19.9], [4.564, 4.298, 18.245], [5.748, 7.832, 20.084], [9.807, 4.254, 18.232], [8.168, 2.574, 23.34], [4.388, 9.572, 21.947], [6.914, 9.569, 21.756], [6.878, 4.327, 23.71], [1.627, 7.823, 23.707], [4.511, 0.848, 18.324], [1.664, 6.071, 21.751], [9.718, 7.869, 18.299], [0.703, 6.342, 18.01], [4.388, 6.072, 21.947], [0.252, 0.828, 22.24], [5.731, 0.724, 20.059], [3.027, 0.81, 19.77], [5.763, 4.375, 20.005], [1.915, 9.553, 19.626], [1.975, 2.632, 19.631], [9.319, 7.823, 23.76], [8.278, 0.852, 20.02], [0.255, 7.824, 22.235], [5.506, 7.822, 22.24], [2.919, 6.072, 23.336], [2.918, 2.574, 23.338], [4.068, 7.822, 23.764], [7.21, 6.032, 19.628], [2.919, 9.571, 23.338], [6.911, 2.573, 21.757], [6.875, 0.823, 23.71], [4.525, 7.826, 18.48], [7.724, 5.936, 15.976], [6.186, 9.94, 12.509], [5.247, 1.411, 10.772], [3.336, 9.503, 18.007], [8.617, 2.547, 18.102], [3.903, 9.879, 13.88], [1.66, 0.67, 16.288], [2.507, 2.616, 12.492], [0.906, 6.739, 15.587], [0.48, 3.533, 14.977], [0.516, 9.132, 12.253], [7.598, 9.524, 15.897], [6.349, 2.423, 14.084], [5.836, 2.508, 18.191], [10.152, 1.858, 15.521], [9.505, 2.032, 12.969]]}, "structure_after_r2SCAN": {"cell_angstrom": [10.5, 10.5, 29.0], "elements": "O O O Si O Si Si Si O O O O O O Si O Si Si O O O O O O Si O Si O O Si Si Si O Si O O O Si Si O O O O O O O O Si O O O Si O Si O O O O O O Si O Si O Si O Si O Si O Si O O O O O O O Hf O O O O O O Hf Hf Hf O Hf O Hf O O Hf O O O O O O O O O O Hf O O Hf O O O O Hf O Hf Hf O O O O Hf O Hf O O Hf O O O Hf Hf O O Hf Hf Hf Hf O Hf Hf O O Hf Sr O O O O Sr Sr Sr Sr Mg O Sr Mg O O O", "tags": "1010001111111110011110001100010101011111001110111010111000000010011100001121121121221222111112221212112112221122111122222121122111112122222122211111111111111111", "positions_angstrom": [[5.63, 7.578, 11.677], [4.009, 0.845, 5.831], [3.152, 9.236, 11.578], [4.506, 9.771, 5.946], [3.148, 3.468, 6.298], [2.521, 4.906, 6.895], [3.416, 4.896, 9.848], [8.366, 3.066, 9.102], [7.143, 3.505, 12.575], [1.98, 4.985, 10.635], [2.309, 3.104, 14.93], [9.266, 8.038, 15.892], [0.908, 4.666, 13.054], [9.864, 4.895, 15.801], [8.26, 2.596, 11.928], [4.399, 2.02, 8.191], [7.486, 9.611, 6.138], [5.162, 2.482, 9.537], [9.606, 10.362, 13.915], [1.571, 0.837, 13.32], [9.981, 6.1, 11.308], [7.993, 0.663, 5.996], [10.472, 0.589, 6.381], [8.596, 8.468, 5.723], [6.408, 0.29, 11.089], [7.448, 6.256, 10.397], [9.773, 7.464, 6.279], [3.448, 8.718, 5.235], [9.188, 4.302, 8.408], [0.662, 10.004, 13.443], [3.411, 1.947, 6.894], [8.715, 7.082, 11.053], [0.634, 7.739, 5.39], [1.813, 8.443, 11.424], [2.069, 1.305, 7.552], [1.794, 7.007, 12.268], [7.563, 1.441, 14.601], [6.585, 8.282, 12.757], [0.983, 5.674, 11.822], [6.68, 3.048, 9.163], [2.666, 6.396, 6.187], [0.243, 10.16, 8.776], [9.158, 8.324, 10.108], [3.952, 3.394, 10.186], [1.506, 9.14, 14.529], [9.349, 5.873, 6.206], [6.196, 9.764, 9.872], [9.143, 1.393, 14.303], [1.313, 8.032, 9.902], [8.902, 1.745, 8.274], [7.764, 1.113, 11.34], [9.834, 4.478, 6.92], [4.647, 5.709, 10.448], [3.879, 2.762, 15.084], [8.958, 3.186, 10.588], [1.863, 9.152, 7.075], [10.144, 7.732, 7.856], [6.03, 9.548, 5.365], [9.42, 3.087, 6.115], [0.948, 4.583, 7.069], [9.185, 1.55, 6.674], [3.348, 5.159, 8.252], [5.879, 6.727, 10.339], [7.209, 9.273, 7.7], [2.166, 7.961, 5.961], [4.16, 1.279, 15.814], [10.467, 8.592, 9.187], [8.113, 7.759, 12.429], [1.078, 0.036, 7.436], [4.611, 9.432, 7.544], [5.838, 8.989, 8.498], [5.655, 7.423, 8.887], [4.409, 2.307, 13.564], [3.369, 6.47, 17.501], [1.598, 4.688, 23.264], [4.926, 3.944, 15.534], [8.224, 8.215, 19.319], [4.037, 1.179, 23.314], [9.703, 1.278, 18.081], [8.286, 4.669, 19.464], [1.633, 2.941, 21.307], [6.243, 8.046, 14.285], [1.597, 1.188, 23.26], [6.85, 8.182, 23.265], [0.486, 1.186, 19.669], [5.475, 4.682, 21.791], [0.227, 4.684, 21.788], [8.143, 6.431, 22.888], [3.327, 2.935, 17.617], [7.176, 2.966, 19.216], [5.836, 9.838, 17.564], [1.914, 6.434, 19.144], [5.908, 6.451, 17.523], [4.04, 4.681, 23.315], [5.474, 1.18, 21.792], [9.288, 1.184, 23.316], [0.622, 2.872, 17.697], [1.635, 9.932, 21.306], [8.54, 10.1, 17.64], [9.291, 4.683, 23.314], [0.532, 10.022, 17.669], [0.505, 8.213, 19.616], [9.606, 2.936, 21.498], [0.544, 4.723, 19.567], [8.579, 6.346, 17.729], [8.141, 9.931, 22.89], [9.611, 9.936, 21.501], [4.358, 2.931, 21.501], [7.133, 9.965, 19.194], [3.079, 4.721, 19.309], [6.885, 6.433, 21.305], [9.609, 6.433, 21.495], [3.05, 8.148, 19.465], [4.544, 4.63, 17.831], [5.72, 8.162, 19.631], [9.773, 4.649, 17.879], [8.14, 2.933, 22.891], [4.36, 9.93, 21.498], [6.886, 9.927, 21.307], [6.85, 4.685, 23.261], [1.599, 8.182, 23.258], [4.505, 1.18, 17.942], [1.636, 6.43, 21.302], [9.685, 8.211, 17.863], [0.623, 6.587, 17.608], [4.36, 6.43, 21.498], [0.224, 1.186, 21.791], [5.723, 1.076, 19.628], [2.998, 1.151, 19.331], [5.726, 4.726, 19.557], [1.872, 9.883, 19.203], [1.949, 2.97, 19.186], [9.291, 8.181, 23.311], [8.268, 1.213, 19.518], [0.227, 8.182, 21.786], [5.478, 8.18, 21.791], [2.891, 6.43, 22.887], [2.89, 2.932, 22.889], [4.04, 8.18, 23.315], [7.159, 6.395, 19.192], [2.891, 9.929, 22.889], [6.883, 2.931, 21.308], [6.847, 1.181, 23.261], [4.477, 8.148, 18.044], [7.683, 6.197, 15.531], [6.251, 9.905, 12.469], [5.257, 1.391, 10.74], [3.288, 9.827, 17.585], [8.574, 2.954, 17.676], [3.893, 10.176, 13.582], [1.733, 0.752, 15.975], [2.391, 2.776, 12.297], [0.871, 6.873, 15.196], [0.395, 3.594, 14.823], [0.501, 9.229, 12.027], [7.454, 9.721, 15.59], [6.239, 2.834, 14.112], [5.813, 2.856, 17.765], [10.07, 1.842, 15.53], [9.485, 2.359, 13.011]]}, "run_times": ["melt and quench of 2 cells with the learned potential PET-MAD, 64 runs (160 atoms): 2,063 to 6,401 s each on 4 vCPUs (AMD EPYC, Intel Xeon).", "r²SCAN relaxation, 127 runs (160 atoms): 87 to 799 s each on 16 vCPUs (AMD EPYC, Intel Xeon).", "HSE06 single point, 4 runs (160 atoms): 402 to 529 s each on 16 vCPUs (AMD EPYC)."]}